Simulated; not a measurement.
{"formula": "LaRu2Ge2", "space_group": "I4/mmm", "property": "optical response and colour of a metal", "method": {"name": "r²SCAN", "program": "dft", "known_error": "In our tests on 21 metals, its reflectance near 633 nm missed the measured one by 4 percentage points in the median, but by 19 to 28 in copper, TiN and AuAl₂, and in an earlier test by 38 in VN."}, "notes": ["The spectrum is that of independent particles, without local fields or spin–orbit coupling. The free electrons' damping isn't calculated, but taken as 0.1 eV. The transitions between bands are smeared by 0.1 eV, and their lifetimes, which would smooth peaks and dips, are left out.", "A reflectance is a flat surface's at normal incidence, and the colour is that of its mirror reflection in daylight. They and ε are means over polarisations. The film is free-standing and has that mean ε, and the sunlight is AM1.5G. The sphere is far smaller than the wavelength, and a value for a range is a mean over photon energy. The dip is the lowest clear local minimum from 390 to 750 nm, and its place is only rough.", "r²SCAN misplaces the f levels of La, so the transitions from or to them are unreliable.", "The lowest plasmon is taken as the first energy at which ε₁ rises through zero with an ε₂ under 2, or under 5 if that zero is sharp. The strongest peak of energy loss can lie far higher. Over 8 eV ε₁ often grazes zero, so the plasmon can be many eV wide, and another zero could have counted. Its energy hasn't been tested against measurement."], "values": {"unscreened_plasma_energy_of_free_electrons_eV": 3.98, "least_unscreened_plasma_energy_over_polarisations_eV": 3.18, "polarisation_of_plasmon_and_onset": "along c", "lowest_plasmon_eV": 14.37, "interband_onset_eV": null, "reflectance_percent": {"450 nm": 42, "550 nm": 44, "633 nm": 49, "650 nm": 49}, "permittivity_at_633_nm": {"ε1": 6.6, "ε2": 18}, "dip_in_reflectance": {"wavelength_nm": 410, "reflectance_percent": 40}, "interband_ε2": {"0.5 eV": 23, "0.75 eV": 31, "1 eV": 20, "1.25 eV": 13, "1.5 eV": 12, "2 eV": 18, "3 eV": 12, "5 eV": 9.7}, "colour_CIELAB": {"L*": 73, "a*": 4, "b*": 4, "C*": 6}, "sunlight_absorbed_by_an_opaque_piece_percent": 51, "daylight_through_a_10_nm_film_percent": 29, "width_of_hyperbolic_range_eV": 0.0, "absorption_of_a_small_sphere_in_water_um2_per_um3": {"400 to 700 nm": 15, "700 to 1350 nm": 7.1}, "mean_interband_ε2_from_800_to_2500_nm": 20}, "structure": {"cell": {"a": 4.309, "c": 10.134}, "sites": [["La", "2a", 0, 0, 0], ["Ru", "4d", 0, 0.5, 0.25], ["Ge", "4e", 0, 0, 0.3625]], "relaxed_in": "r²SCAN", "starting_structure": "a calculated one from the Materials Project"}, "ground_state": {"method": "r²SCAN", "program": "dft", "energy_above_hull_meV_per_atom": 0, "magnetic_order": "none"}, "notes_on_the_results": {"notes": ["The free electrons' plasma energy is 3.98 eV (3.2 across c and 5.2 along c). The plasmon is given for light polarised along c, where the crystal conducts best. That polarisation's ε₁ first rises through zero at 1.48 eV, but with an ε₂ of 11 that is too damped to count as a plasmon. The lowest zero that is sharp, or has little loss, is the plasmon at 14.37 eV.", "Up to 8 eV, the mean ε₂ of the transitions between bands has local peaks of 31 at 0.8 eV, 18 at 2.0 eV, 14 at 4.2 eV and 9.4 at 7.5 eV. For light polarised along c, the ε₂ of the transitions between bands is already over 1 at 0.3 eV, the lowest energy that is looked at, so no onset is given. A clear window, in which it stays under 1 just above the plasmon, is looked for only where the plasmon lies under 5 eV.", "At 633 nm, by axis, ε is 11 + 21i across c and −1.3 + 12i along c. Depending on the polarisation, it reflects 50% across c and 48% along c, a contrast of 2 points.", "Between 0.5 and 5 eV, a small sphere of it in water absorbs with its most prominent peak at 3.53 eV, where its cross-section for each volume is 33 μm² per μm³ and ε is −0.45 + 8.2i for the polarisation that absorbs most. By 5 eV that cross-section has risen further, to 45. The sphere's plasmon needs ε₁ near −3.5 and a small ε₂.", "From 5.09 eV to 6.42 eV, ε₁ is negative for one polarisation and positive for another, and that is the widest of several such stretches. But to count as hyperbolic it has to be larger in size than ε₂ in both, and no such range is 0.05 eV wide. Within that stretch it comes nearest at 5.21 eV, where ε is 1.4 + 8.2i across c and −2.4 + 13i along c."]}, "run_times": {"this_property": ["r²SCAN single point with independent-particle optics (5 atoms, 600 k-points, 50 empty bands): 3.5 min on 4 vCPUs (AMD EPYC)."]}}